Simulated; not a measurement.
{"formula": "Mg2AuZn3", "space_group": "Fmmm", "property": "Bader charges", "method": {"name": "r²SCAN, with Bader's analysis of the density", "program": "our DFT code", "known_error": "In our tests on over 100 crystals, our DFT code's and VASP's mean charges of an element differed by 0.01 e in the median, and by about 0.3 e at most, in perchlorates, where our DFT code's match a calculation with all the electrons."}, "notes": ["Sites are numbered by element in the order of the structure's list, and are given only where an element's atoms differ by 0.05 e or more.", "A Bader charge is not an oxidation state: in a salt it's usually smaller, and in an alloy it also counts how the atoms share the space.", "Our own script averages the atoms' charges, and gives any maximum of the density on a bond between two like atoms of a non-metal or metalloid to those atoms.", "Electrons between the atoms, as in an electride, count as an atom's unless the density has a maximum there.", "The values leave out spin–orbit coupling."], "values": {"mean_charges_e": {"Mg": 1.6, "Au": -1.71, "Zn": -0.5}, "charges_of_unlike_sites_e": {"Zn1": -0.37, "Zn2": -0.56}, "mean_basin_volumes_Å3": {"Mg": 6.1, "Au": 29.4, "Zn": 19.6}}, "structure": {"cell": {"a": 5.993, "b": 8.798, "c": 15.241}, "sites": [["Mg", "8f", 0.25, 0.25, 0.25], ["Mg", "8g", 0.2481, 0, 0], ["Au", "8i", 0, 0, 0.1662], ["Zn", "8i", 0, 0, 0.3357], ["Zn", "16m", 0, 0.2461, 0.4182]], "relaxed_in": "r²SCAN", "starting_structure": "a calculated one from the Alexandria database"}, "ground_state": {"method": "r²SCAN", "program": "our DFT code", "energy_above_hull_meV_per_atom": 39, "magnetic_order": "none"}, "notes_on_the_results": {"notes": ["The remaining notes are on the crystal's structure and ground state.", "The crystal lies 39 meV per atom above another structure of this formula, one built by analogy with a form of Mg₂RhZn₃, in space group R-3m."]}, "run_times": {"this_property": ["Our DFT code, r²SCAN single point with Bader charges (12 atoms, 504 k-points): 9 s on 16 vCPUs (AMD EPYC)."]}}